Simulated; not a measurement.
{"formula": "NaLa2IrO6", "space_group": "P2_1/c", "property": "effective masses", "method": {"name": "r²SCAN without spin–orbit coupling or phonons, as the bare bands' conductivity masses, averaged over each edge's carriers at 300 K", "program": "The DFT code and BoltzTraP2 26.3.1", "known_error": "We have no test on magnets or on bands as narrow as its electrons' and holes', whose masses depend strongly on the functional, and whose real carriers often hop as small polarons."}, "notes": ["A carrier's mass is the harmonic mean over directions.", "The distance to the next band is the least at one k-point, among the states within 0.1 eV of the edge.", "Spin–orbit coupling on its heavy atoms can change the masses markedly.", "The moments are held in their order, which a real crystal may have lost at 300 K. Another order, even of nearly the same energy, can halve or double a heavy mass.", "Values are capped at 50 mₑ. A heavier mass is only rough, and the interpolation's noise can make it far too light.", "The remaining notes are on the crystal's structure and ground state.", "The magnetic orders were compared without spin–orbit coupling, which is strong on Ir, and can change which is lowest.", "r²SCAN can choose the wrong magnetic order, or give one to a crystal that really has none."], "caution": "Some of these results are doubtful; see the notes after them.", "structure": {"cell": {"a": 5.586, "b": 5.924, "c": 9.691, "beta": 123.44}, "sites": [["Na", "2a", 0, 0, 0], ["La", "4e", 0.2293, 0.0663, 0.744], ["Ir", "2d", 0.5, 0, 0.5], ["O", "4e", 0.1552, 0.1763, 0.449], ["O", "4e", 0.2806, 0.7247, 0.4441], ["O", "4e", 0.3666, 0.0398, 0.2635]], "relaxed_in": "r²SCAN", "starting_structure": "a measured one from the Crystallography Open Database"}, "values": {"electron_mass_mₑ": 13, "electron_masses_by_direction_mₑ": {"at 18° from c": 8.1, "at 18° from the normal to the bc plane": 12, "along b": "over 50"}, "electron_density_of_states_mass_mₑ": 9.8, "effective_density_of_conduction_states_at_300_K_per_cm3": 7.7e+20, "distance_to_the_next_conduction_band_of_its_spin_eV": 0.0, "hole_mass_mₑ": 28, "hole_masses_by_direction_mₑ": {"at 8° from c": 14, "at 8° from the normal to the bc plane": 28, "along b": "over 50"}, "hole_density_of_states_mass_mₑ": 14, "effective_density_of_valence_states_at_300_K_per_cm3": 1.3e+21, "distance_to_the_next_valence_band_of_its_spin_eV": 0.0}, "ground_state": {"method": "r²SCAN", "program": "dft", "energy_above_hull_meV_per_atom": 0, "magnetic_order": "antiferromagnetic"}, "notes_on_the_results": {"notes": ["Electrons: 8.10 mₑ at 18° from c, 12.5 at 18° from the normal to the bc plane and 53 along b, with a harmonic mean of 13.5. Their density-of-states mass, with all bands and valleys, is 9.77 mₑ. At the edge's own wavevector, the next band of its spin lies 0.12 eV higher. Among the states within 0.1 eV of the edge, that vertical distance falls to zero.", "Holes: 14.4 mₑ at 8° from c, 28.5 at 8° from the normal to the bc plane and 580 along b, with a harmonic mean of 28.2. Their density-of-states mass, with all bands and valleys, is 14.2 mₑ. At the edge's own wavevector, the next band of its spin lies 0.08 eV lower. Among the states within 0.1 eV of the edge, that vertical distance falls to zero.", "The gap of these bands, 0.44 eV, is well under HSE06's, 1.65, but HSE06 can overstate the gaps of such compounds, so either may be the nearer.", "The real crystal may be a metal, without these band edges.", "The magnetic cell is twice as large as the crystal's primitive cell. That folds the bands, so the next band can be the same one, brought from another wavevector.", "The remaining notes are on the crystal's structure and ground state.", "Without a U, the gap in r²SCAN of a compound with moments on an open d shell can be several times too narrow.", "By the formula's charges, its Ir has four 5d electrons, and in an octahedron spin–orbit coupling usually leaves such an ion with no moment (J = 0). So the real crystal may well have no moments on Ir, and no order of them. In our tests K₂OsBr₆ and Ba₂YIrO₆ kept their moments even with the coupling, though both are really non-magnetic (Warzanowski et al., doi:10.1103/PhysRevB.108.125120, 2023; and Hammerath et al., arXiv:1707.06027, 2017)."]}, "run_times": {"this_property": ["r²SCAN single point with band energies, 5 runs (40 atoms, 96 k-points, spin-polarised): from 77 s (bands at 1 k-point) to 11 min (bands at 320 k-points) on 16 vCPUs (AMD EPYC), summing to 33 min.", "BoltzTraP2, band interpolation and Boltzmann transport (40 atoms, 16 bands, 214 irreducible k-points): 6 s on 4 vCPUs (Intel Xeon).", "Together these used 8.7 vCPU-hours."]}}